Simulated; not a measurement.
{"material": "amorphous Al₀.₉Sn₀.₁O₁.₅₅ on GaN", "family": "amorphous insulators on GaN and silicon carbide", "design": {"channel": "GaN", "host": "Al", "guest": "Sn", "share": 0.1, "nitrogen": 0}, "what": "one periodic stack of amorphous Al₀.₉Sn₀.₁O₁.₅₅ and GaN(0001), with two interfaces", "formula": "Al46Ga120Sn5H18N120O88", "method": "Quenched from the melt with the learned potential PET-MAD, and partly relaxed in r²SCAN with the channel's inner planes held. The barriers use this stack's line-up, HSE06 edges for the channel, and dielectric-dependent PBE0 edges for the vibrating glass. The channel is two mirrored halves, whose backs are capped with hydrogen and face each other across a gap.", "check_against_measurements": {"summary": "Barriers for holes were compared with 18 photoemission values from three groups, mostly of simple oxides on GaN. A change of insulator within one group's values was 0.63 eV off, against 1.03 eV for predicting no change, but among the metal oxides alone it was hardly better than predicting no change. Barriers for electrons failed the same check (1.6 eV off, no better than no change), and oxynitrides, the interface's own dipole and the other properties are unchecked.", "properties": {"barrier for holes": {"bar": "missed, with an error in a change of 0.63 eV, where 0.5 was allowed and predicting no change gives 1.03", "least_change_taken_as_resolved": "0.65 eV"}}, "failed": {"barrier for electrons": "an error in a change of 1.63 eV, against a bar of 0.50 and 1.60 for predicting no change"}}, "known_limit": "Against 12 measured cases on GaN and SiC, ten of this method's conduction edges were within about 0.8 eV, as often high as low. MgO's was about 3 eV too low, and that of an oxide of Al and Ti 1.5 eV too high. So a change in the barrier for electrons between insulators was no better than predicting none.", "caveats": ["By our own rule, a cell is partly crystallised if its cations' strongest Bragg peak is over half a perfect crystal's. Glassy ones have 0.15 to 0.4 of it, and some lie between.", "The hybrid's gaps of these glasses can miss those of real films by about 2 eV either way. Silica's is 9.9 eV against a measured 8.9 (Afanas'ev and Stesmans, 2000), and MgO's barriers on GaN are 2.3 eV for holes and 0.1 for electrons, against a measured 1.2 and 2.8 (Supardan and colleagues, 2019)."], "against_photoemission": "This very pair wasn't compared. In the check's Al₂O₃ on GaN, the insulator's conduction edge over the channel's valence edge is 0.13 eV above the median of 3 series of measurements (whose values span 0.8 eV), and the barrier for holes is within 0.1 eV of the median of 2 series of measurements (whose values span 0.8 eV). This design may miss by another amount.", "quench_ps": 13.8, "partly_crystallised": false, "strongest_bragg_peak_of_the_cations": 0.197, "barriers_ev": {"electrons": 1.29, "holes": 1.581}, "r2scan_gap_at_one_k_point_ev": 1.967, "largest_force_left_ev_angstrom": 0.055, "structure_from_learned_potential": {"lattice_angstrom": [[9.567, 5.524, 0.0], [-9.567, 5.524, 0.0], [0.0, 0.0, 46.637]], "sites_fractional": [["Ga", 0.9953, 0.4948, 0.5995], ["Ga", 0.1627, 0.8337, 0.6039], ["Ga", 0.9796, 0.9811, 0.6059], ["Ga", 0.1635, 0.3304, 0.6002], ["Ga", 0.328, 0.6691, 0.6035], ["Ga", 0.3283, 0.1593, 0.6002], ["Ga", 0.4906, 0.4955, 0.6043], ["Ga", 0.6564, 0.8331, 0.6019], ["Ga", 0.4918, 0.9921, 0.6006], ["Ga", 0.6615, 0.327, 0.5973], ["Ga", 0.8288, 0.6606, 0.5992], ["Ga", 0.8282, 0.1601, 0.6018], ["N", 0.1588, 0.6657, 0.5887], ["N", 0.3276, 0.995, 0.587], ["N", 0.1551, 0.155, 0.5904], ["N", 0.3283, 0.5003, 0.5885], ["N", 0.4923, 0.8292, 0.5862], ["N", 0.4942, 0.3321, 0.5873], ["N", 0.6586, 0.6633, 0.5899], ["N", 0.8273, 0.9953, 0.5879], ["N", 0.6627, 0.1586, 0.5873], ["N", 0.8288, 0.4945, 0.5861], ["N", 0.9944, 0.8295, 0.5881], ["N", 0.9954, 0.3268, 0.5874], ["Ga", 0.1668, 0.6678, 0.5466], ["Ga", 0.3325, 0.9988, 0.5457], ["Ga", 0.164, 0.1639, 0.5469], ["Ga", 0.3335, 0.5013, 0.5466], ["Ga", 0.499, 0.8327, 0.5455], ["Ga", 0.4988, 0.334, 0.5457], ["Ga", 0.6646, 0.6663, 0.5468], ["Ga", 0.8332, 0.9993, 0.5464], ["Ga", 0.6664, 0.1644, 0.5455], ["Ga", 0.8335, 0.4999, 0.5448], ["Ga", 0.0005, 0.8342, 0.5464], ["Ga", 0.9992, 0.3321, 0.5456], ["N", 0.0, 0.5, 0.5322], ["N", 0.1667, 0.8333, 0.5322], ["N", 0.0, 0.0, 0.5322], ["N", 0.1667, 0.3333, 0.5322], ["N", 0.3333, 0.6667, 0.5322], ["N", 0.3333, 0.1667, 0.5322], ["N", 0.5, 0.5, 0.5322], ["N", 0.6667, 0.8333, 0.5322], ["N", 0.5, 0.0, 0.5322], ["N", 0.6667, 0.3333, 0.5322], ["N", 0.8333, 0.6667, 0.5322], ["N", 0.8333, 0.1667, 0.5322], ["Ga", 0.0, 0.5, 0.4902], ["Ga", 0.1667, 0.8333, 0.4902], ["Ga", 0.0, 0.0, 0.4902], ["Ga", 0.1667, 0.3333, 0.4902], ["Ga", 0.3333, 0.6667, 0.4902], ["Ga", 0.3333, 0.1667, 0.4902], ["Ga", 0.5, 0.5, 0.4902], ["Ga", 0.6667, 0.8333, 0.4902], ["Ga", 0.5, 0.0, 0.4902], ["Ga", 0.6667, 0.3333, 0.4902], ["Ga", 0.8333, 0.6667, 0.4902], ["Ga", 0.8333, 0.1667, 0.4902], ["N", 0.1667, 0.6667, 0.4765], ["N", 0.3333, 1.0, 0.4765], ["N", 0.1667, 0.1667, 0.4765], ["N", 0.3333, 0.5, 0.4765], ["N", 0.5, 0.8333, 0.4765], ["N", 0.5, 0.3333, 0.4765], ["N", 0.6667, 0.6667, 0.4765], ["N", 0.8333, 1.0, 0.4765], ["N", 0.6667, 0.1667, 0.4765], ["N", 0.8333, 0.5, 0.4765], ["N", 0.0, 0.8333, 0.4765], ["N", 1.0, 0.3333, 0.4765], ["Ga", 0.1667, 0.6667, 0.4346], ["Ga", 0.3333, 1.0, 0.4346], ["Ga", 0.1667, 0.1667, 0.4346], ["Ga", 0.3333, 0.5, 0.4346], ["Ga", 0.5, 0.8333, 0.4346], ["Ga", 0.5, 0.3333, 0.4346], ["Ga", 0.6667, 0.6667, 0.4346], ["Ga", 0.8333, 1.0, 0.4346], ["Ga", 0.6667, 0.1667, 0.4346], ["Ga", 0.8333, 0.5, 0.4346], ["Ga", 0.0, 0.8333, 0.4346], ["Ga", 1.0, 0.3333, 0.4346], ["N", 0.0, 0.5, 0.4208], ["N", 0.1667, 0.8333, 0.4208], ["N", 0.0, 0.0, 0.4208], ["N", 0.1667, 0.3333, 0.4208], ["N", 0.3333, 0.6667, 0.4208], ["N", 0.3333, 0.1667, 0.4208], ["N", 0.5, 0.5, 0.4208], ["N", 0.6667, 0.8333, 0.4208], ["N", 0.5, 0.0, 0.4208], ["N", 0.6667, 0.3333, 0.4208], ["N", 0.8333, 0.6667, 0.4208], ["N", 0.8333, 0.1667, 0.4208], ["Ga", 0.0, 0.5, 0.3789], ["Ga", 0.1667, 0.8333, 0.3789], ["Ga", 0.0, 0.0, 0.3789], ["Ga", 0.1667, 0.3333, 0.3789], ["Ga", 0.3333, 0.6667, 0.3789], ["Ga", 0.3333, 0.1667, 0.3789], ["Ga", 0.5, 0.5, 0.3789], ["Ga", 0.6667, 0.8333, 0.3789], ["Ga", 0.5, 0.0, 0.3789], ["Ga", 0.6667, 0.3333, 0.3789], ["Ga", 0.8333, 0.6667, 0.3789], ["Ga", 0.8333, 0.1667, 0.3789], ["N", 0.1667, 0.6667, 0.3651], ["N", 0.3333, 1.0, 0.3651], ["N", 0.1667, 0.1667, 0.3651], ["N", 0.3333, 0.5, 0.3651], ["N", 0.5, 0.8333, 0.3651], ["N", 0.5, 0.3333, 0.3651], ["N", 0.6667, 0.6667, 0.3651], ["N", 0.8333, 1.0, 0.3651], ["N", 0.6667, 0.1667, 0.3651], ["N", 0.8333, 0.5, 0.3651], ["N", 0.0, 0.8333, 0.3651], ["N", 1.0, 0.3333, 0.3651], ["H", 0.3333, 1.0, 0.3433], ["H", 0.1667, 0.1667, 0.3433], ["H", 0.3333, 0.5, 0.3433], ["H", 0.5, 0.8333, 0.3433], ["H", 0.6667, 0.6667, 0.3433], ["H", 0.6667, 0.1667, 0.3433], ["H", 0.8333, 0.5, 0.3433], ["H", 0.0, 0.8333, 0.3433], ["H", 1.0, 0.3333, 0.3433], ["Ga", 0.0159, 0.5089, 0.9994], ["Ga", 0.1807, 0.8346, 0.0003], ["Ga", 0.007, 0.9983, 0.0011], ["Ga", 0.1695, 0.329, 0.9988], ["Ga", 0.3465, 0.6687, 0.9999], ["Ga", 0.3362, 0.1666, 0.0003], ["Ga", 0.5063, 0.5035, 0.0004], ["Ga", 0.677, 0.8364, 0.9984], ["Ga", 0.5128, 0.0112, 0.0017], ["Ga", 0.6743, 0.3451, 0.0029], ["Ga", 0.8419, 0.6721, 0.0022], ["Ga", 0.8429, 0.1752, 0.9998], ["N", 0.1824, 0.6729, 0.0149], ["N", 0.3421, 0.0041, 0.0143], ["N", 0.1712, 0.1658, 0.0144], ["N", 0.3356, 0.497, 0.0131], ["N", 0.512, 0.8409, 0.0126], ["N", 0.5012, 0.3341, 0.014], ["N", 0.6725, 0.6712, 0.015], ["N", 0.8404, 0.0052, 0.0125], ["N", 0.679, 0.1772, 0.0146], ["N", 0.8465, 0.507, 0.0144], ["N", 0.013, 0.835, 0.0143], ["N", 0.0084, 0.3376, 0.0134], ["Ga", 0.1686, 0.6676, 0.0559], ["Ga", 0.3338, 0.0003, 0.0559], ["Ga", 0.1673, 0.1669, 0.0558], ["Ga", 0.333, 0.4991, 0.0552], ["Ga", 0.5016, 0.834, 0.0552], ["Ga", 0.4994, 0.3333, 0.0559], ["Ga", 0.667, 0.6675, 0.056], ["Ga", 0.8337, 0.0004, 0.0551], ["Ga", 0.6687, 0.168, 0.0562], ["Ga", 0.8361, 0.5014, 0.056], ["Ga", 0.0021, 0.8335, 0.056], ["Ga", 0.0014, 0.3342, 0.0553], ["N", 0.0, 0.5, 0.0694], ["N", 0.1667, 0.8333, 0.0694], ["N", 0.0, 0.0, 0.0694], ["N", 0.1667, 0.3333, 0.0694], ["N", 0.3333, 0.6667, 0.0694], ["N", 0.3333, 0.1667, 0.0694], ["N", 0.5, 0.5, 0.0694], ["N", 0.6667, 0.8333, 0.0694], ["N", 0.5, 0.0, 0.0694], ["N", 0.6667, 0.3333, 0.0694], ["N", 0.8333, 0.6667, 0.0694], ["N", 0.8333, 0.1667, 0.0694], ["Ga", 0.0, 0.5, 0.1114], ["Ga", 0.1667, 0.8333, 0.1114], ["Ga", 0.0, 0.0, 0.1114], ["Ga", 0.1667, 0.3333, 0.1114], ["Ga", 0.3333, 0.6667, 0.1114], ["Ga", 0.3333, 0.1667, 0.1114], ["Ga", 0.5, 0.5, 0.1114], ["Ga", 0.6667, 0.8333, 0.1114], ["Ga", 0.5, 0.0, 0.1114], ["Ga", 0.6667, 0.3333, 0.1114], ["Ga", 0.8333, 0.6667, 0.1114], ["Ga", 0.8333, 0.1667, 0.1114], ["N", 0.1667, 0.6667, 0.1251], ["N", 0.3333, 1.0, 0.1251], ["N", 0.1667, 0.1667, 0.1251], ["N", 0.3333, 0.5, 0.1251], ["N", 0.5, 0.8333, 0.1251], ["N", 0.5, 0.3333, 0.1251], ["N", 0.6667, 0.6667, 0.1251], ["N", 0.8333, 1.0, 0.1251], ["N", 0.6667, 0.1667, 0.1251], ["N", 0.8333, 0.5, 0.1251], ["N", 0.0, 0.8333, 0.1251], ["N", 1.0, 0.3333, 0.1251], ["Ga", 0.1667, 0.6667, 0.1671], ["Ga", 0.3333, 1.0, 0.1671], ["Ga", 0.1667, 0.1667, 0.1671], ["Ga", 0.3333, 0.5, 0.1671], ["Ga", 0.5, 0.8333, 0.1671], ["Ga", 0.5, 0.3333, 0.1671], ["Ga", 0.6667, 0.6667, 0.1671], ["Ga", 0.8333, 1.0, 0.1671], ["Ga", 0.6667, 0.1667, 0.1671], ["Ga", 0.8333, 0.5, 0.1671], ["Ga", 0.0, 0.8333, 0.1671], ["Ga", 1.0, 0.3333, 0.1671], ["N", 0.0, 0.5, 0.1808], ["N", 0.1667, 0.8333, 0.1808], ["N", 0.0, 0.0, 0.1808], ["N", 0.1667, 0.3333, 0.1808], ["N", 0.3333, 0.6667, 0.1808], ["N", 0.3333, 0.1667, 0.1808], ["N", 0.5, 0.5, 0.1808], ["N", 0.6667, 0.8333, 0.1808], ["N", 0.5, 0.0, 0.1808], ["N", 0.6667, 0.3333, 0.1808], ["N", 0.8333, 0.6667, 0.1808], ["N", 0.8333, 0.1667, 0.1808], ["Ga", 0.0, 0.5, 0.2228], ["Ga", 0.1667, 0.8333, 0.2228], ["Ga", 0.0, 0.0, 0.2228], ["Ga", 0.1667, 0.3333, 0.2228], ["Ga", 0.3333, 0.6667, 0.2228], ["Ga", 0.3333, 0.1667, 0.2228], ["Ga", 0.5, 0.5, 0.2228], ["Ga", 0.6667, 0.8333, 0.2228], ["Ga", 0.5, 0.0, 0.2228], ["Ga", 0.6667, 0.3333, 0.2228], ["Ga", 0.8333, 0.6667, 0.2228], ["Ga", 0.8333, 0.1667, 0.2228], ["N", 0.1667, 0.6667, 0.2365], ["N", 0.3333, 1.0, 0.2365], ["N", 0.1667, 0.1667, 0.2365], ["N", 0.3333, 0.5, 0.2365], ["N", 0.5, 0.8333, 0.2365], ["N", 0.5, 0.3333, 0.2365], ["N", 0.6667, 0.6667, 0.2365], ["N", 0.8333, 1.0, 0.2365], ["N", 0.6667, 0.1667, 0.2365], ["N", 0.8333, 0.5, 0.2365], ["N", 0.0, 0.8333, 0.2365], ["N", 1.0, 0.3333, 0.2365], ["H", 0.3333, 1.0, 0.2584], ["H", 0.1667, 0.1667, 0.2584], ["H", 0.3333, 0.5, 0.2584], ["H", 0.5, 0.8333, 0.2584], ["H", 0.6667, 0.6667, 0.2584], ["H", 0.6667, 0.1667, 0.2584], ["H", 0.8333, 0.5, 0.2584], ["H", 0.0, 0.8333, 0.2584], ["H", 1.0, 0.3333, 0.2584], ["O", 0.6454, 0.8624, 0.7331], ["Al", 0.8091, 0.4706, 0.6532], ["O", 0.7477, 0.2423, 0.7199], ["Al", 0.0284, 0.1396, 0.6986], ["O", 0.1697, 0.8028, 0.7075], ["Al", 0.7103, 0.325, 0.81], ["O", 0.7358, 0.3873, 0.7764], ["Al", 0.7043, 0.3813, 0.705], ["O", 0.8198, 0.5449, 0.9178], ["O", 0.6848, 0.2553, 0.9123], ["O", 0.4162, 0.5267, 0.8137], ["Al", 0.7752, 0.8122, 0.8316], ["Al", 0.5336, 0.38, 0.8601], ["O", 0.3616, 0.1866, 0.6398], ["Al", 0.2889, 0.2866, 0.6561], ["Al", 0.6944, 0.5286, 0.9448], ["Al", 0.2702, 0.0532, 0.8762], ["O", 0.9746, 0.5152, 0.8743], ["O", 0.8086, 0.2687, 0.8655], ["Al", 0.9606, 0.2059, 0.7852], ["O", 0.709, 0.924, 0.8219], ["O", 0.3779, 0.674, 0.9598], ["Al", 0.5114, 0.1773, 0.6519], ["O", 0.8343, 0.6326, 0.6383], ["Al", 0.6467, 0.9842, 0.7917], ["Al", 0.2743, 0.6825, 0.7219], ["O", 0.4855, 0.8427, 0.7903], ["Al", 0.8247, 0.9613, 0.7382], ["Al", 0.5644, 0.7421, 0.7066], ["O", 0.1538, 0.4616, 0.8557], ["O", 0.4212, 0.9995, 0.9134], ["O", 0.7385, 0.6765, 0.8077], ["Al", 0.275, 0.9317, 0.7391], ["O", 0.0265, 0.1255, 0.7364], ["O", 0.9565, 0.9095, 0.8191], ["Sn", 0.9665, 0.8156, 0.7825], ["O", 0.8286, 0.6809, 0.9633], ["O", 0.8584, 0.1605, 0.6428], ["O", 0.227, 0.6767, 0.9086], ["O", 0.1322, 0.2609, 0.9611], ["Al", 0.5359, 0.6778, 0.9406], ["O", 0.7071, 0.478, 0.8724], ["Al", 0.6833, 0.4723, 0.7541], ["O", 0.4508, 0.4693, 0.8712], ["O", 0.4082, 0.7461, 0.6953], ["O", 0.0952, 0.1606, 0.7921], ["O", 0.1509, 0.8915, 0.6401], ["Sn", 0.3897, 0.8287, 0.8841], ["Al", 0.8097, 0.4204, 0.8917], ["Al", 0.587, 0.0814, 0.7101], ["O", 0.9472, 0.7715, 0.6883], ["O", 0.0006, 0.1155, 0.9192], ["Al", 0.9688, 0.3869, 0.8473], ["O", 0.4994, 0.5612, 0.7134], ["Al", 0.7719, 0.6506, 0.8922], ["O", 0.1588, 0.3308, 0.6409], ["Sn", 0.7567, 0.084, 0.8484], ["O", 0.5308, 0.0789, 0.9637], ["Al", 0.2981, 0.5596, 0.8313], ["O", 0.5809, 0.3784, 0.8229], ["O", 0.408, 0.6969, 0.8559], ["O", 0.5831, 0.0064, 0.8733], ["Al", 0.0025, 0.3258, 0.6536], ["O", 0.6743, 0.4743, 0.6774], ["O", 0.1445, 0.0857, 0.8587], ["O", 0.4474, 0.4653, 0.6432], ["O", 0.4539, 0.2009, 0.8738], ["Al", 0.4042, 0.2338, 0.7154], ["O", 0.8261, 0.5461, 0.7298], ["O", 0.2808, 0.9061, 0.8658], ["O", 0.7017, 0.724, 0.8645], ["O", 0.0258, 0.2989, 0.6915], ["Al", 0.4729, 0.8556, 0.6588], ["O", 0.5321, 0.5252, 0.9618], ["O", 0.0763, 0.5395, 0.963], ["O", 0.2973, 0.1222, 0.9608], ["Al", 0.118, 0.5178, 0.8905], ["O", 0.8821, 0.9137, 0.6424], ["Al", 0.8508, 0.8299, 0.9434], ["O", 0.204, 0.5913, 0.8024], ["Sn", 0.9491, 0.3654, 0.7236], ["O", 0.6179, 0.9876, 0.6828], ["Al", 0.4132, 0.4796, 0.7455], ["O", 0.6698, 0.3135, 0.637], ["Al", 0.9809, 0.6447, 0.7083], ["Al", 0.0356, 0.0909, 0.8306], ["Al", 0.1402, 0.1103, 0.942], ["Al", 0.55, 0.1301, 0.8907], ["O", 0.1675, 0.9736, 0.7654], ["Al", 0.822, 0.7542, 0.6623], ["Al", 0.2219, 0.673, 0.9467], ["O", 0.0889, 0.5626, 0.7204], ["O", 0.3331, 0.7216, 0.6399], ["Al", 0.5694, 0.5263, 0.8054], ["O", 0.6912, 0.8267, 0.958], ["O", 0.5365, 0.1918, 0.6889], ["O", 0.8573, 0.0032, 0.6961], ["O", 0.6736, 0.1424, 0.8128], ["O", 0.9027, 0.4282, 0.8175], ["O", 0.6816, 0.371, 0.9632], ["O", 0.9954, 0.3662, 0.7668], ["Al", 0.5215, 0.6476, 0.8762], ["O", 0.6462, 0.6281, 0.9189], ["O", 0.8382, 0.2085, 0.9591], ["Al", 0.689, 0.2253, 0.949], ["O", 0.4585, 0.0307, 0.7355], ["O", 0.8994, 0.8355, 0.9061], ["O", 0.6277, 0.8771, 0.6386], ["O", 0.1333, 0.1196, 0.6731], ["O", 0.0011, 0.9655, 0.9618], ["O", 0.8747, 0.8429, 0.7506], ["O", 0.0435, 0.3848, 0.9141], ["Al", 0.1646, 0.1346, 0.7588], ["Al", 0.0085, 0.0145, 0.8903], ["O", 0.9614, 0.4506, 0.6385], ["O", 0.2709, 0.7771, 0.7526], ["Al", 0.0221, 0.5238, 0.7898], ["O", 0.3324, 0.5865, 0.749], ["O", 0.183, 0.0477, 0.9096], ["O", 0.4975, 0.7365, 0.9067], ["O", 0.8843, 0.4614, 0.6874], ["O", 0.8974, 0.0236, 0.8621], ["Sn", 0.1445, 0.9376, 0.6797], ["O", 0.5695, 0.3477, 0.7296], ["O", 0.0073, 0.6667, 0.7808], ["O", 0.4755, 0.0106, 0.6403], ["O", 0.5589, 0.514, 0.7678], ["Al", 0.5345, 0.5092, 0.6784], ["Al", 0.7683, 0.9916, 0.6621], ["Al", 0.9976, 0.2542, 0.9375], ["O", 0.9566, 0.2155, 0.8249], ["Al", 0.3588, 0.0098, 0.947], ["O", 0.3144, 0.2879, 0.7453], ["O", 0.2569, 0.0595, 0.7141], ["O", 0.8063, 0.0635, 0.7701], ["Al", 0.3398, 0.7061, 0.7769], ["O", 0.6561, 0.711, 0.6765], ["O", 0.3834, 0.3328, 0.6881], ["O", 0.2442, 0.839, 0.9611]]}, "structure_after_r2scan": {"lattice_angstrom": [[9.567, 5.524, 0.0], [-9.567, 5.524, 0.0], [0.0, 0.0, 46.637]], "sites_fractional": [["Ga", 0.9941, 0.4957, 0.5997], ["Ga", 0.1613, 0.8346, 0.604], ["Ga", 0.9776, 0.981, 0.6058], ["Ga", 0.1619, 0.3312, 0.6002], ["Ga", 0.3273, 0.6695, 0.6033], ["Ga", 0.3267, 0.1601, 0.6001], ["Ga", 0.4891, 0.4956, 0.6042], ["Ga", 0.6553, 0.8343, 0.602], ["Ga", 0.4908, 0.9928, 0.6007], ["Ga", 0.6604, 0.3274, 0.5974], ["Ga", 0.8272, 0.6611, 0.5992], ["Ga", 0.8273, 0.1607, 0.6018], ["N", 0.1579, 0.6663, 0.5888], ["N", 0.3263, 0.9957, 0.5871], ["N", 0.1538, 0.1559, 0.5904], ["N", 0.3271, 0.5004, 0.5884], ["N", 0.4914, 0.8303, 0.5861], ["N", 0.4932, 0.3324, 0.5873], ["N", 0.6573, 0.6641, 0.5899], ["N", 0.8264, 0.9961, 0.5878], ["N", 0.6618, 0.1593, 0.5873], ["N", 0.8275, 0.4951, 0.5862], ["N", 0.9931, 0.8298, 0.5881], ["N", 0.9941, 0.3277, 0.5874], ["Ga", 0.1666, 0.6679, 0.5467], ["Ga", 0.3324, 0.9988, 0.5458], ["Ga", 0.1637, 0.164, 0.547], ["Ga", 0.3333, 0.5013, 0.5466], ["Ga", 0.499, 0.8329, 0.5455], ["Ga", 0.4987, 0.3341, 0.5457], ["Ga", 0.6643, 0.6664, 0.5469], ["Ga", 0.8331, 0.9994, 0.5464], ["Ga", 0.6663, 0.1645, 0.5456], ["Ga", 0.8334, 0.4999, 0.5449], ["Ga", 0.0004, 0.8342, 0.5465], ["Ga", 0.9991, 0.3323, 0.5457], ["N", 0.0, 0.5, 0.5322], ["N", 0.1667, 0.8333, 0.5322], ["N", 0.0, 0.0, 0.5322], ["N", 0.1667, 0.3333, 0.5322], ["N", 0.3333, 0.6667, 0.5322], ["N", 0.3333, 0.1667, 0.5322], ["N", 0.5, 0.5, 0.5322], ["N", 0.6667, 0.8333, 0.5322], ["N", 0.5, 0.0, 0.5322], ["N", 0.6667, 0.3333, 0.5322], ["N", 0.8333, 0.6667, 0.5322], ["N", 0.8333, 0.1667, 0.5322], ["Ga", 0.0, 0.5, 0.4902], ["Ga", 0.1667, 0.8333, 0.4902], ["Ga", 0.0, 0.0, 0.4902], ["Ga", 0.1667, 0.3333, 0.4902], ["Ga", 0.3333, 0.6667, 0.4902], ["Ga", 0.3333, 0.1667, 0.4902], ["Ga", 0.5, 0.5, 0.4902], ["Ga", 0.6667, 0.8333, 0.4902], ["Ga", 0.5, 0.0, 0.4902], ["Ga", 0.6667, 0.3333, 0.4902], ["Ga", 0.8333, 0.6667, 0.4902], ["Ga", 0.8333, 0.1667, 0.4902], ["N", 0.1667, 0.6667, 0.4765], ["N", 0.3333, 1.0, 0.4765], ["N", 0.1667, 0.1667, 0.4765], ["N", 0.3333, 0.5, 0.4765], ["N", 0.5, 0.8333, 0.4765], ["N", 0.5, 0.3333, 0.4765], ["N", 0.6667, 0.6667, 0.4765], ["N", 0.8333, 1.0, 0.4765], ["N", 0.6667, 0.1667, 0.4765], ["N", 0.8333, 0.5, 0.4765], ["N", 0.0, 0.8333, 0.4765], ["N", 1.0, 0.3333, 0.4765], ["Ga", 0.1667, 0.6667, 0.4346], ["Ga", 0.3333, 1.0, 0.4346], ["Ga", 0.1667, 0.1667, 0.4346], ["Ga", 0.3333, 0.5, 0.4346], ["Ga", 0.5, 0.8333, 0.4346], ["Ga", 0.5, 0.3333, 0.4346], ["Ga", 0.6667, 0.6667, 0.4346], ["Ga", 0.8333, 1.0, 0.4346], ["Ga", 0.6667, 0.1667, 0.4346], ["Ga", 0.8333, 0.5, 0.4346], ["Ga", 0.0, 0.8333, 0.4346], ["Ga", 1.0, 0.3333, 0.4346], ["N", 0.0, 0.5, 0.4208], ["N", 0.1667, 0.8333, 0.4208], ["N", 0.0, 0.0, 0.4208], ["N", 0.1667, 0.3333, 0.4208], ["N", 0.3333, 0.6667, 0.4208], ["N", 0.3333, 0.1667, 0.4208], ["N", 0.5, 0.5, 0.4208], ["N", 0.6667, 0.8333, 0.4208], ["N", 0.5, 0.0, 0.4208], ["N", 0.6667, 0.3333, 0.4208], ["N", 0.8333, 0.6667, 0.4208], ["N", 0.8333, 0.1667, 0.4208], ["Ga", 0.0, 0.5, 0.3789], ["Ga", 0.1667, 0.8333, 0.3789], ["Ga", 0.0, 0.0, 0.3789], ["Ga", 0.1667, 0.3333, 0.3789], ["Ga", 0.3333, 0.6667, 0.3789], ["Ga", 0.3333, 0.1667, 0.3789], ["Ga", 0.5, 0.5, 0.3789], ["Ga", 0.6667, 0.8333, 0.3789], ["Ga", 0.5, 0.0, 0.3789], ["Ga", 0.6667, 0.3333, 0.3789], ["Ga", 0.8333, 0.6667, 0.3789], ["Ga", 0.8333, 0.1667, 0.3789], ["N", 0.1667, 0.6667, 0.3651], ["N", 0.3333, 1.0, 0.3651], ["N", 0.1667, 0.1667, 0.3651], ["N", 0.3333, 0.5, 0.3651], ["N", 0.5, 0.8333, 0.3651], ["N", 0.5, 0.3333, 0.3651], ["N", 0.6667, 0.6667, 0.3651], ["N", 0.8333, 1.0, 0.3651], ["N", 0.6667, 0.1667, 0.3651], ["N", 0.8333, 0.5, 0.3651], ["N", 0.0, 0.8333, 0.3651], ["N", 1.0, 0.3333, 0.3651], ["H", 0.3333, 1.0, 0.3433], ["H", 0.1667, 0.1667, 0.3433], ["H", 0.3333, 0.5, 0.3433], ["H", 0.5, 0.8333, 0.3433], ["H", 0.6667, 0.6667, 0.3433], ["H", 0.6667, 0.1667, 0.3433], ["H", 0.8333, 0.5, 0.3433], ["H", 0.0, 0.8333, 0.3433], ["H", 1.0, 0.3333, 0.3433], ["Ga", 0.0148, 0.5087, 0.9993], ["Ga", 0.1796, 0.8346, 0.0002], ["Ga", 0.0057, 0.9984, 0.0006], ["Ga", 0.1683, 0.3292, 0.9985], ["Ga", 0.3454, 0.6689, 0.9998], ["Ga", 0.3349, 0.1667, 0.0], ["Ga", 0.5053, 0.5036, 0.0001], ["Ga", 0.6758, 0.8365, 0.9983], ["Ga", 0.5113, 0.0112, 0.0014], ["Ga", 0.6735, 0.3452, 0.0027], ["Ga", 0.841, 0.6724, 0.002], ["Ga", 0.8417, 0.175, 0.9997], ["N", 0.1816, 0.6731, 0.0148], ["N", 0.3411, 0.0044, 0.0142], ["N", 0.1701, 0.166, 0.0141], ["N", 0.3349, 0.4974, 0.0129], ["N", 0.511, 0.8412, 0.0125], ["N", 0.5005, 0.3343, 0.0138], ["N", 0.6718, 0.6714, 0.0149], ["N", 0.8395, 0.0052, 0.0124], ["N", 0.6778, 0.1771, 0.0144], ["N", 0.8458, 0.5073, 0.0142], ["N", 0.0121, 0.8356, 0.014], ["N", 0.0074, 0.3374, 0.0133], ["Ga", 0.1685, 0.6676, 0.0559], ["Ga", 0.3337, 0.0004, 0.0558], ["Ga", 0.1672, 0.167, 0.0556], ["Ga", 0.3328, 0.4991, 0.0551], ["Ga", 0.5015, 0.834, 0.0551], ["Ga", 0.4991, 0.3333, 0.0558], ["Ga", 0.6669, 0.6675, 0.056], ["Ga", 0.8336, 0.0005, 0.0551], ["Ga", 0.6686, 0.1681, 0.0561], ["Ga", 0.836, 0.5015, 0.0559], ["Ga", 0.0021, 0.8337, 0.0558], ["Ga", 0.0013, 0.3341, 0.0552], ["N", 0.0, 0.5, 0.0694], ["N", 0.1667, 0.8333, 0.0694], ["N", 0.0, 0.0, 0.0694], ["N", 0.1667, 0.3333, 0.0694], ["N", 0.3333, 0.6667, 0.0694], ["N", 0.3333, 0.1667, 0.0694], ["N", 0.5, 0.5, 0.0694], ["N", 0.6667, 0.8333, 0.0694], ["N", 0.5, 0.0, 0.0694], ["N", 0.6667, 0.3333, 0.0694], ["N", 0.8333, 0.6667, 0.0694], ["N", 0.8333, 0.1667, 0.0694], ["Ga", 0.0, 0.5, 0.1114], ["Ga", 0.1667, 0.8333, 0.1114], ["Ga", 0.0, 0.0, 0.1114], ["Ga", 0.1667, 0.3333, 0.1114], ["Ga", 0.3333, 0.6667, 0.1114], ["Ga", 0.3333, 0.1667, 0.1114], ["Ga", 0.5, 0.5, 0.1114], ["Ga", 0.6667, 0.8333, 0.1114], ["Ga", 0.5, 0.0, 0.1114], ["Ga", 0.6667, 0.3333, 0.1114], ["Ga", 0.8333, 0.6667, 0.1114], ["Ga", 0.8333, 0.1667, 0.1114], ["N", 0.1667, 0.6667, 0.1251], ["N", 0.3333, 1.0, 0.1251], ["N", 0.1667, 0.1667, 0.1251], ["N", 0.3333, 0.5, 0.1251], ["N", 0.5, 0.8333, 0.1251], ["N", 0.5, 0.3333, 0.1251], ["N", 0.6667, 0.6667, 0.1251], ["N", 0.8333, 1.0, 0.1251], ["N", 0.6667, 0.1667, 0.1251], ["N", 0.8333, 0.5, 0.1251], ["N", 0.0, 0.8333, 0.1251], ["N", 1.0, 0.3333, 0.1251], ["Ga", 0.1667, 0.6667, 0.1671], ["Ga", 0.3333, 1.0, 0.1671], ["Ga", 0.1667, 0.1667, 0.1671], ["Ga", 0.3333, 0.5, 0.1671], ["Ga", 0.5, 0.8333, 0.1671], ["Ga", 0.5, 0.3333, 0.1671], ["Ga", 0.6667, 0.6667, 0.1671], ["Ga", 0.8333, 1.0, 0.1671], ["Ga", 0.6667, 0.1667, 0.1671], ["Ga", 0.8333, 0.5, 0.1671], ["Ga", 0.0, 0.8333, 0.1671], ["Ga", 1.0, 0.3333, 0.1671], ["N", 0.0, 0.5, 0.1808], ["N", 0.1667, 0.8333, 0.1808], ["N", 0.0, 0.0, 0.1808], ["N", 0.1667, 0.3333, 0.1808], ["N", 0.3333, 0.6667, 0.1808], ["N", 0.3333, 0.1667, 0.1808], ["N", 0.5, 0.5, 0.1808], ["N", 0.6667, 0.8333, 0.1808], ["N", 0.5, 0.0, 0.1808], ["N", 0.6667, 0.3333, 0.1808], ["N", 0.8333, 0.6667, 0.1808], ["N", 0.8333, 0.1667, 0.1808], ["Ga", 0.0, 0.5, 0.2228], ["Ga", 0.1667, 0.8333, 0.2228], ["Ga", 0.0, 0.0, 0.2228], ["Ga", 0.1667, 0.3333, 0.2228], ["Ga", 0.3333, 0.6667, 0.2228], ["Ga", 0.3333, 0.1667, 0.2228], ["Ga", 0.5, 0.5, 0.2228], ["Ga", 0.6667, 0.8333, 0.2228], ["Ga", 0.5, 0.0, 0.2228], ["Ga", 0.6667, 0.3333, 0.2228], ["Ga", 0.8333, 0.6667, 0.2228], ["Ga", 0.8333, 0.1667, 0.2228], ["N", 0.1667, 0.6667, 0.2365], ["N", 0.3333, 1.0, 0.2365], ["N", 0.1667, 0.1667, 0.2365], ["N", 0.3333, 0.5, 0.2365], ["N", 0.5, 0.8333, 0.2365], ["N", 0.5, 0.3333, 0.2365], ["N", 0.6667, 0.6667, 0.2365], ["N", 0.8333, 1.0, 0.2365], ["N", 0.6667, 0.1667, 0.2365], ["N", 0.8333, 0.5, 0.2365], ["N", 0.0, 0.8333, 0.2365], ["N", 1.0, 0.3333, 0.2365], ["H", 0.3333, 1.0, 0.2584], ["H", 0.1667, 0.1667, 0.2584], ["H", 0.3333, 0.5, 0.2584], ["H", 0.5, 0.8333, 0.2584], ["H", 0.6667, 0.6667, 0.2584], ["H", 0.6667, 0.1667, 0.2584], ["H", 0.8333, 0.5, 0.2584], ["H", 0.0, 0.8333, 0.2584], ["H", 1.0, 0.3333, 0.2584], ["O", 0.6419, 0.8621, 0.7331], ["Al", 0.8044, 0.4712, 0.6534], ["O", 0.7433, 0.244, 0.7196], ["Al", 0.025, 0.1404, 0.6988], ["O", 0.1634, 0.8022, 0.7077], ["Al", 0.7018, 0.322, 0.8099], ["O", 0.7255, 0.383, 0.7763], ["Al", 0.7, 0.3831, 0.7052], ["O", 0.8158, 0.5435, 0.9175], ["O", 0.6798, 0.2533, 0.9123], ["O", 0.4063, 0.5213, 0.814], ["Al", 0.7672, 0.8084, 0.8313], ["Al", 0.527, 0.3775, 0.8604], ["O", 0.3574, 0.1863, 0.6397], ["Al", 0.2847, 0.2864, 0.6561], ["Al", 0.6929, 0.5285, 0.9448], ["Al", 0.2655, 0.0499, 0.876], ["O", 0.9677, 0.5158, 0.8737], ["O", 0.7991, 0.2683, 0.865], ["Al", 0.9543, 0.2062, 0.7856], ["O", 0.7038, 0.9231, 0.822], ["O", 0.3755, 0.6738, 0.9595], ["Al", 0.5068, 0.1772, 0.6521], ["O", 0.8289, 0.6322, 0.6383], ["Al", 0.6407, 0.9837, 0.792], ["Al", 0.2685, 0.6839, 0.7219], ["O", 0.4802, 0.8417, 0.7901], ["Al", 0.82, 0.9625, 0.7385], ["Al", 0.5586, 0.7421, 0.7067], ["O", 0.1458, 0.4603, 0.8557], ["O", 0.4171, 0.9974, 0.9133], ["O", 0.7292, 0.6725, 0.8077], ["Al", 0.2706, 0.933, 0.7392], ["O", 0.0215, 0.1275, 0.7366], ["O", 0.9488, 0.9074, 0.8191], ["Sn", 0.9644, 0.8176, 0.7826], ["O", 0.8271, 0.6808, 0.9632], ["O", 0.857, 0.1619, 0.6427], ["O", 0.2221, 0.6737, 0.9085], ["O", 0.1307, 0.2633, 0.9605], ["Al", 0.5331, 0.6778, 0.9405], ["O", 0.7006, 0.4756, 0.8724], ["Al", 0.6763, 0.4714, 0.7543], ["O", 0.4457, 0.4671, 0.8721], ["O", 0.4032, 0.7478, 0.6954], ["O", 0.0882, 0.1597, 0.7924], ["O", 0.1495, 0.888, 0.6406], ["Sn", 0.3855, 0.8272, 0.8842], ["Al", 0.8041, 0.418, 0.8916], ["Al", 0.5823, 0.0829, 0.7101], ["O", 0.9418, 0.7703, 0.6881], ["O", 0.0011, 0.1187, 0.9185], ["Al", 0.961, 0.3863, 0.8471], ["O", 0.4922, 0.5613, 0.7133], ["Al", 0.7674, 0.649, 0.8919], ["O", 0.1555, 0.3313, 0.6409], ["Sn", 0.7525, 0.0832, 0.8485], ["O", 0.5277, 0.0776, 0.9633], ["Al", 0.2901, 0.5575, 0.8314], ["O", 0.5716, 0.3752, 0.823], ["O", 0.402, 0.6949, 0.8558], ["O", 0.5788, 0.0043, 0.8734], ["Al", 0.9997, 0.3273, 0.6538], ["O", 0.6688, 0.4748, 0.6774], ["O", 0.1402, 0.0822, 0.8583], ["O", 0.4442, 0.4646, 0.6429], ["O", 0.4487, 0.198, 0.8738], ["Al", 0.399, 0.234, 0.7154], ["O", 0.8194, 0.5465, 0.7299], ["O", 0.2764, 0.903, 0.8655], ["O", 0.6952, 0.7222, 0.8645], ["O", 0.0218, 0.2995, 0.6916], ["Al", 0.4711, 0.8572, 0.6587], ["O", 0.5293, 0.5239, 0.9615], ["O", 0.0749, 0.5375, 0.9628], ["O", 0.2943, 0.1219, 0.9604], ["Al", 0.1089, 0.5165, 0.8903], ["O", 0.8786, 0.9125, 0.6422], ["Al", 0.8461, 0.8276, 0.9429], ["O", 0.1976, 0.5914, 0.8024], ["Sn", 0.945, 0.3649, 0.7239], ["O", 0.6147, 0.99, 0.6828], ["Al", 0.4069, 0.4803, 0.7455], ["O", 0.6655, 0.3137, 0.6371], ["Al", 0.9754, 0.6442, 0.7085], ["Al", 0.0292, 0.0892, 0.8308], ["Al", 0.1374, 0.1107, 0.9415], ["Al", 0.546, 0.1284, 0.8905], ["O", 0.1633, 0.9754, 0.7652], ["Al", 0.8162, 0.7537, 0.6623], ["Al", 0.2192, 0.6725, 0.9466], ["O", 0.0837, 0.5619, 0.7203], ["O", 0.3348, 0.72, 0.6398], ["Al", 0.5603, 0.5228, 0.8055], ["O", 0.6884, 0.8266, 0.958], ["O", 0.531, 0.192, 0.689], ["O", 0.8539, 0.0045, 0.696], ["O", 0.6666, 0.1403, 0.8129], ["O", 0.8951, 0.4267, 0.8171], ["O", 0.6796, 0.3704, 0.963], ["O", 0.9897, 0.3666, 0.7671], ["Al", 0.5149, 0.6453, 0.8761], ["O", 0.6478, 0.6323, 0.9193], ["O", 0.8349, 0.2066, 0.959], ["Al", 0.6861, 0.2243, 0.9489], ["O", 0.4537, 0.031, 0.7355], ["O", 0.8966, 0.8354, 0.9056], ["O", 0.6268, 0.8818, 0.6383], ["O", 0.1281, 0.1191, 0.673], ["O", 0.9966, 0.9663, 0.9613], ["O", 0.8725, 0.8462, 0.7509], ["O", 0.0277, 0.3813, 0.9133], ["Al", 0.1591, 0.1362, 0.7592], ["Al", 0.0055, 0.0136, 0.89], ["O", 0.9577, 0.451, 0.6385], ["O", 0.2652, 0.7781, 0.7527], ["Al", 0.0158, 0.5241, 0.7899], ["O", 0.326, 0.587, 0.749], ["O", 0.179, 0.0449, 0.9094], ["O", 0.4934, 0.7349, 0.9065], ["O", 0.8793, 0.4622, 0.6875], ["O", 0.8942, 0.0253, 0.8623], ["Sn", 0.1388, 0.9369, 0.6797], ["O", 0.5638, 0.3493, 0.7294], ["O", 0.9993, 0.6652, 0.7804], ["O", 0.472, 0.0111, 0.6402], ["O", 0.5516, 0.513, 0.7678], ["Al", 0.5286, 0.5093, 0.6785], ["Al", 0.7653, 0.9939, 0.6623], ["Al", 0.9944, 0.2547, 0.9372], ["O", 0.95, 0.2154, 0.8252], ["Al", 0.3554, 0.009, 0.9469], ["O", 0.3081, 0.2882, 0.7452], ["O", 0.2534, 0.0592, 0.7136], ["O", 0.8006, 0.0644, 0.7702], ["Al", 0.3335, 0.7065, 0.7769], ["O", 0.6501, 0.7111, 0.6763], ["O", 0.3779, 0.3329, 0.6881], ["O", 0.2412, 0.8381, 0.9609]]}, "definitions": "The barrier for holes is the channel's valence edge less the insulator's, and that for electrons is the insulator's conduction edge less the channel's. By our own rule, the glass's valence edge passes over one filled level for every 20 anions, which in oxides usually puts it 0.2 to 0.7 eV under the highest, and with nitrogen can put it further. Its conduction edge passes over up to as many empty levels that are spread over fewer than ten atoms.", "run_times": ["r²SCAN and HSE06 on the channel's crystal (4 atoms): 11 s on 16 vCPUs (Intel Xeon).", "melt, quench and vibrations of the glass with PET-MAD, 6 runs (125 atoms): 1,728 to 5,541 s each on 4 vCPUs (AMD EPYC, Intel Xeon).", "r²SCAN relaxation of the glass in the DFT code, 6 runs (125 atoms): 141 to 239 s each on 16 vCPUs (AMD EPYC).", "levels of the glass in the DFT code, once with HSE06 and twice with dielectric-dependent PBE0, 6 runs (125 atoms): 172 to 336 s each on 16 vCPUs (AMD EPYC, Intel Xeon).", "melt and quench of the insulator on the channel with PET-MAD, 10 runs (307 atoms): 1,553 to 4,521 s each on 16 vCPUs (AMD EPYC).", "r²SCAN relaxation of the stack in the DFT code, 10 runs (397 atoms): 429 to 1,533 s each on 16 vCPUs (AMD EPYC, Intel Xeon)."]}